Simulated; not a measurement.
{"formula": "Cr3NiB6", "space_group": "Amm2", "property": "Bader charges", "method": {"name": "r²SCAN, with Bader's analysis of the density", "program": "our DFT code", "known_error": "In our tests on over 100 crystals, our DFT code's and VASP's mean charges of an element differed by 0.01 e in the median, and by about 0.3 e at most, in perchlorates, where our DFT code's match a calculation with all the electrons."}, "notes": ["Sites are numbered by element in the order of the structure's list, and are given only where an element's atoms differ by 0.05 e or more.", "A Bader charge is not an oxidation state: in a salt it's usually smaller, and in an alloy it also counts how the atoms share the space.", "Our own script averages the atoms' charges, and gives any maximum of the density on a bond between two like atoms of a non-metal or metalloid to those atoms.", "Electrons between the atoms, as in an electride, count as an atom's unless the density has a maximum there.", "The remaining notes are on the crystal's structure and ground state.", "r²SCAN puts the magnetic metals Cr, Fe and Co too low in energy beside many of their compounds, so one that has been made can seem unstable, most of all where that element is among its competing phases.", "r²SCAN can give a metal moments that are too large, or that the real one lacks, and can choose the wrong order."], "caution": "The crystal's structure or ground state is in some doubt; see the notes after the results.", "values": {"mean_charges_e": {"Cr": 1.07, "Ni": 0.18, "B": -0.57}, "charges_of_unlike_sites_e": {"Cr1": 0.95, "Cr2": 1.16, "Cr3": 1.11, "B1": -0.66, "B2": -0.58, "B3": -0.41, "B4": -0.63, "B5": -0.59, "B6": -0.53}, "mean_basin_volumes_Å3": {"Cr": 8.3, "Ni": 9.5, "B": 7.5}}, "structure": {"cell": {"a": 2.933, "b": 3.071, "c": 17.646}, "sites": [["Cr", "2a", 0, 0, 0], ["Cr", "2a", 0, 0, 0.2768], ["Cr", "2b", 0.5, 0, 0.132], ["Ni", "2b", 0.5, 0, 0.4072], ["B", "2a", 0, 0, 0.5832], ["B", "2a", 0, 0, 0.68], ["B", "2a", 0, 0, 0.8795], ["B", "2b", 0.5, 0, 0.5292], ["B", "2b", 0.5, 0, 0.7292], ["B", "2b", 0.5, 0, 0.8262]], "relaxed_in": "r²SCAN", "starting_structure": "a calculated one from the Materials Project"}, "ground_state": {"method": "r²SCAN", "program": "our DFT code", "energy_above_hull_meV_per_atom": 22, "magnetic_order": "antiferromagnetic", "kind_of_order_is_decided_in_this_method": false}, "notes_on_the_results": {"notes": ["The remaining notes are on the crystal's structure and ground state.", "The magnetic order is undecided, since the lowest states are too close to rank with confidence.", "In its magnetic order, a distortion shifts atoms by up to 0.01 Å, which is averaged out in the structure that is given."]}, "run_times": {"this_property": ["Our DFT code, r²SCAN single point with Bader charges (20 atoms, 800 k-points, spin-polarised): 3.7 min on 16 vCPUs (AMD EPYC)."]}}